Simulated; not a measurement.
{"formula": "Ta2Rh2GaSb", "space_group": "I-42d", "property": "Mössbauer parameters", "of": {"nucleus": "121Sb"}, "method": {"name": "r²SCAN", "program": "dft", "known_error": "In our tests its isomer shifts missed 16 measured ones by 0.5 mm/s on average, and its quadrupole couplings missed 83 measured ones of various elements, three of them Sb's, by 10% in the median."}, "notes": ["The parameters are for atoms at rest. Velocities are for the γ ray of 37.13 keV. The coupling is eQVzz, for the ground level's tabulated quadrupole moment Q of −543 mb (Stone, IAEA, INDC(NDS)-0833, 2021).", "The isomer shift is against InSb, from the density at the nucleus by a straight line that is fitted to the measured shifts of 16 sites. In our tests that line put InSb itself at +0.47 mm/s, and not at zero. How well it ranks similar crystals hasn't been tested.", "Spin–orbit coupling is left out, which can move the gradients at and beside Ta and Sb. In our tests it moved some heavy elements' by next to nothing, and Bi's in Bi₂Se₃ by over half.", "The remaining notes are on the crystal's structure and ground state.", "In an intermetallic compound, boride, carbide or silicide of a transition metal, the gap in r²SCAN can be too wide as well as too narrow."], "structure": {"cell": {"a": 6.063, "c": 12.086}, "sites": [["Ta", "8c", 0, 0, 0.244], ["Rh", "8d", 0.2476, 0.25, 0.125], ["Ga", "4a", 0, 0, 0], ["Sb", "4b", 0, 0, 0.5]], "relaxed_in": "r²SCAN", "starting_structure": "a calculated one from the Open Quantum Materials Database"}, "values": {"sites": {"Sb": {"isomer_shift_mm_per_s": 2.94, "quadrupole_coupling_mm_per_s": -0.73, "Vzz_1e21_V_per_m2": 1.65, "asymmetry": 0, "Vzz_axis": "along c"}}}, "ground_state": {"method": "r²SCAN", "program": "dft", "energy_above_hull_meV_per_atom": 21, "magnetic_order": "none"}, "notes_on_the_results": {"notes": ["By Löwdin's projections, Sb's valence shell holds 1.47 s and 3.59 p electrons, of which the p orbital along the axis of Vzz holds 1.20 electrons, and the two across it 1.20 each on average. These counts move charge from anions to cations, so they compare only between sites with like neighbours, and to about 0.03 electron. In our tests an imbalance of under 0.2 electron followed the gradient poorly. In a few test crystals an s electron was worth about −19 mm/s of shift, and a p electron +1."]}, "run_times": {"this_property": ["r²SCAN single point with electric field gradients (12 atoms, 200 k-points): 23 s on 4 vCPUs (AMD EPYC).", "r²SCAN single point (12 atoms, 200 k-points): 30 s on 4 vCPUs (AMD EPYC).", "Together these used 3.5 vCPU-minutes."]}}